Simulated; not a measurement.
{"formula": "BaCaSn2O6", "space_group": "Pmn2_1", "property": "spontaneous polarisation and its reversal", "method": {"name": "r²SCAN, by the Berry phase along a path from a relaxed non-polar structure, at 0 K", "program": "The DFT code, with our own scripts for that structure, the path, the branch and the barrier", "known_error": "In our tests on 22 ferroelectric phases, the polarisation at 0 K was typically 28% from the one measured at finite temperature and usually too high, by half or more in all five with barriers under 5 meV per atom. At worst it was 6.6 times the measured one in SrBi₂Ta₂O₉ and 3.5 times in Sn₂P₂S₆, or 1.9 and 2.3 times other published values, which we took up only after seeing those misses. No measurement tests the barrier or the field."}, "notes": ["The polarisation is the change from the reference, a non-polar structure halfway to the reversed crystal, on the one branch that the Berry phase follows over 6 points of a path from there to the crystal, which are interpolated and not relaxed. It is the charge that this route carries, and one that moves other atoms, or turns whole molecules, can give another size or the opposite sign.", "The reference was relaxed with its symmetry held, and is given with its own axes, origin and order of sites.", "The shifts of the crystal's sites run from the reference to the crystal, and are measured from the mean of the O atoms.", "The reference is the top of the path. Another route could be easier.", "The ideal field comes from the path's steepest slope of the energy against the polarisation, with the whole crystal turning over at once. Real crystals switch at far lower fields, by moving the walls between domains, if they don't break down first.", "References were sought only in the crystal's primitive cell. An antipolar order that needs a larger cell wasn't tried, and could lie far lower, even below the crystal.", "Where a cation has a lone pair, as Pb, Bi and Sn can, r²SCAN can greatly overstate the polar distortion, as it did in PbTiO₃ and Sn₂P₂S₆.", "The values leave out spin–orbit coupling.", "The remaining notes are on the crystal's structure and ground state.", "The gap of an oxide of Zn, Cd, In or tetravalent Sn in r²SCAN is often half the real one."], "structure": {"cell": {"a": 8.077, "b": 5.786, "c": 5.717}, "sites": [["Ba", "2a", 0, 0.2429, 0], ["Ca", "2a", 0, 0.702, 0.4816], ["Sn", "4b", 0.2489, 0.7552, 0.998], ["O", "2a", 0, 0.2803, 0.5459], ["O", "2a", 0, 0.7591, 0.9039], ["O", "4b", 0.2039, 0.9614, 0.2895], ["O", "4b", 0.2177, 0.4923, 0.2402]], "relaxed_in": "r²SCAN", "starting_structure": "a calculated one from the Open Quantum Materials Database"}, "values": {"spontaneous_polarisation_μC_per_cm2": 4.7, "switching_barrier_upper_bound_meV_per_atom": 17.5, "polar_well_depth_upper_bound_meV_per_atom": 17.5, "ideal_switching_field_upper_bound_MV_per_cm": 91.1, "its_components_along_the_axes_μC_per_cm2": {"c": -4.7}, "quanta_between_branches_μC_per_cm2": {"c": 34.3}, "shifts_along_the_polarisation_Å": {"Ba": 0.01, "Ca": 0.11, "Sn": 0.02, "O1": -0.25, "O2": 0.56, "O3": 0.08, "O4": -0.23}, "reference_band_gap_eV": 2.23, "reference_energy_above_the_crystal_meV_per_atom": 17.5, "reference_structure": {"space_group": "P4_2/mnm", "cell": {"a": 5.688, "c": 8.266}, "sites": [["Ba", "2a", 0, 0, 0], ["Ca", "2b", 0, 0, 0.5], ["Sn", "4d", 0, 0.5, 0.25], ["O", "4c", 0, 0.5, 0], ["O", "8j", 0.1978, 0.1978, 0.2691]]}}, "ground_state": {"method": "r²SCAN", "program": "dft", "energy_above_hull_meV_per_atom": 46, "magnetic_order": "none"}, "notes_on_the_results": {"notes": ["The path has a gap at every point that was calculated.", "Another reference, in space group Pmmn, lies 46.5 meV per atom above the crystal. Its unrelaxed path's barrier is 46.5 meV per atom. It gives the same polarisation."]}, "run_times": {"this_property": ["r²SCAN relaxation, 2 runs (20 atoms, 36 k-points, 6 steps): 17 to 29 s each on 4 vCPUs (Intel Xeon).", "r²SCAN single point, 2 runs (20 atoms, 150 k-points): 22 to 37 s each on 4 vCPUs (Intel Xeon).", "r²SCAN single point with band energies, 2 runs (20 atoms, 36 k-points): 8 s (bands at 43 k-points) and 13 s (bands at 72 k-points) on 16 vCPUs (Intel Xeon).", "r²SCAN single point with band energies, 2 runs (20 atoms, 36 k-points): 8 s (bands at 3 k-points) and 15 s (bands at 14 k-points) on 4 vCPUs (Intel Xeon).", "r²SCAN single point with Berry-phase polarisation, 12 runs (20 atoms, 144 k-points): 34 to 67 s each on 4 vCPUs (Intel Xeon), summing to 11 min.", "Together these used 57 vCPU-minutes."]}}